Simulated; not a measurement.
{"formula": "Li2CoSnS4", "space_group": "Pc", "property": "electric field gradients and quadrupole couplings", "method": {"name": "r²SCAN", "program": "dft", "known_error": "In our tests on 74 crystals, none a known magnet or with a U, 83 quadrupole couplings lay typically 10% from the measured ones, but small ones can be far off, and in four salts with nearly degenerate d orbitals Fe's Mössbauer splittings were mostly 1.6 to 3 times too large."}, "notes": ["The gradients are for atoms at rest. Vzz is the tensor's principal value of largest size. A coupling is the size of eQVzz/h, for the isotope's tabulated quadrupole moment Q (Stone, IAEA, INDC(NDS)-0833, 2021). A site's number counts its element's sites in the structure's order.", "Spin–orbit coupling is left out, which can move the gradients at and beside Sn. In our tests it moved some heavy elements' by next to nothing, and Bi's in Bi₂Se₃ by over half.", "The gradients are those of the magnetic state, whose order, uneven filling of the orbitals or slight distortion can give a site a gradient or an asymmetry that the structure's symmetry forbids. Where it makes a site's atoms differ, the largest is given. An NQR line leaves out the hyperfine field of that order, which would split it.", "The remaining notes are on the crystal's structure and ground state.", "r²SCAN can choose the wrong magnetic order, or give one to a crystal that really has none."], "caution": "The crystal's structure or ground state is in some doubt; see the notes after the results.", "structure": {"cell": {"a": 6.365, "b": 6.707, "c": 10.184, "beta": 128.68}, "sites": [["Li", "2a", 0, 0.1628, 0], ["Li", "2a", 0.2536, 0.3359, 0.753], ["Co", "2a", 0.5018, 0.1725, 0.5041], ["Sn", "2a", 0.7454, 0.3282, 0.2501], ["S", "2a", 0.1354, 0.1752, 0.4995], ["S", "2a", 0.3767, 0.3169, 0.2607], ["S", "2a", 0.6195, 0.1504, 0.0041], ["S", "2a", 0.8565, 0.3306, 0.7406]], "relaxed_in": "r²SCAN", "starting_structure": "a measured one from the Crystallography Open Database"}, "values": {"sites": {"Li1": {"Vzz_1e21_V_per_m2": 0.017, "asymmetry": 0.57, "isotope": "7Li", "quadrupole_coupling_size_MHz": 0.016, "highest_NQR_line_MHz": 0.008}, "Li2": {"Vzz_1e21_V_per_m2": 0.025, "asymmetry": 0.7, "isotope": "7Li", "quadrupole_coupling_size_MHz": 0.024, "highest_NQR_line_MHz": 0.013}, "Co": {"Vzz_1e21_V_per_m2": -1.42, "asymmetry": 0.67, "Vzz_axis": "at 22° to its shortest bond (to S)", "isotope": "59Co", "quadrupole_coupling_size_MHz": 14.4, "highest_NQR_line_MHz": 2.93}, "Sn": {"Vzz_1e21_V_per_m2": -0.75, "asymmetry": 0.2}, "S1": {"Vzz_1e21_V_per_m2": 13.4, "asymmetry": 0.45, "isotope": "33S", "quadrupole_coupling_size_MHz": 22.5, "highest_NQR_line_MHz": 11.6}, "S2": {"Vzz_1e21_V_per_m2": 13.5, "asymmetry": 0.44, "isotope": "33S", "quadrupole_coupling_size_MHz": 22.6, "highest_NQR_line_MHz": 11.6}, "S3": {"Vzz_1e21_V_per_m2": 13.2, "asymmetry": 0.45, "isotope": "33S", "quadrupole_coupling_size_MHz": 22.2, "highest_NQR_line_MHz": 11.5}, "S4": {"Vzz_1e21_V_per_m2": 13.1, "asymmetry": 0.43, "isotope": "33S", "quadrupole_coupling_size_MHz": 22.0, "highest_NQR_line_MHz": 11.3}}}, "ground_state": {"method": "r²SCAN", "program": "dft", "energy_above_hull_meV_per_atom": 0, "magnetic_order": "antiferromagnetic"}, "notes_on_the_results": {"notes": ["By Löwdin's projections, Co's d orbitals hold 7.45 electrons, and dxy + dx²−y² − (dxz + dyz)/2 − dz² is −0.06, with z along the axis of Vzz. These counts move charge from anions to cations, so they compare only between sites with like neighbours, and to about 0.03 electron. A positive imbalance makes Vzz more positive, but uneven p orbitals, which aren't counted, often outweigh it.", "The remaining notes are on the crystal's structure and ground state.", "Without a U, the gap in r²SCAN of a compound with moments on an open d shell can be several times too narrow."]}, "run_times": {"this_property": ["r²SCAN single point with electric field gradients (32 atoms, 64 k-points, spin-polarised): 85 s on 16 vCPUs (AMD EPYC).", "r²SCAN single point (32 atoms, 64 k-points, spin-polarised): 96 s on 16 vCPUs (AMD EPYC).", "Together these used 48 vCPU-minutes."]}}